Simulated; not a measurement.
{"formula": "Cd2ZnS3", "space_group": "Imm2", "property": "point defect", "of": {"defect": "F on S's site", "site": ["S", "2b", 0, 0.5, 0.7219]}, "method": {"name": "HSE06 supercell at one k-point, with the atoms held where r²SCAN left them after a search in PBEsol, and corrected for its size", "program": "VASP 6.6.1, with our DFT code for the band gap and the permittivities, and pydefect 0.10.1 for the correction"}, "notes": ["Only the nearest neighbours are listed, so longer bonds may be left out.", "A shallow level's depth isn't the hybrid's own, since the model takes its mass and permittivity from the study in r²SCAN.", "The remaining notes are on the crystal's structure and ground state.", "The gap in r²SCAN is typically 20 to 30% too narrow, by our tests."], "values": {"host_band_gap_eV": 2.37, "stable_charges": [1, 0], "transition_levels": [{"charges": "+1/0", "above_valence_band_eV": 2.34, "below_conduction_band_eV": 0.03, "kind": "shallow donor"}]}, "structure": {"cell": {"a": 4.013, "b": 12.119, "c": 5.743}, "sites": [["Cd", "4d", 0, 0.3368, 0], ["Zn", "2a", 0, 0, 0.0013], ["S", "2b", 0, 0.5, 0.7219], ["S", "4d", 0, 0.1578, 0.7689]], "relaxed_in": "r²SCAN", "starting_structure": "a calculated one from the Alexandria database"}, "ground_state": {"method": "r²SCAN", "program": "our DFT code", "energy_above_hull_meV_per_atom": 12, "magnetic_order": "none"}, "notes_on_the_results": {"notes": ["Charges from +1 to −1 were calculated, in a supercell of 48 atoms whose images lie 9.9 Å apart. There, at one mean-value k-point, away from Γ, VASP relaxed 14 defect structures with PBEsol, and then, with r²SCAN, the best at each charge that the defect held. A relaxation stops, often at its first step in the second functional, once it is predicted to gain under 4 meV more in the first or 8 meV in the second, and that gain is counted. One that runs out of steps may have up to 50 meV left. The size correction (after Kumagai and Oba) uses a static permittivity of 8.9 to 9.2 by axis. Of two sites it is on the one that is lowest at a charge of +1, by 0.02 eV in PBEsol. Its other charges were started only there, and on another site its levels may differ.", "VASP then ran HSE06 on three of the defect's structures and on the perfect cell, with the atoms held. Those are the states that were stable in r²SCAN or might become so, and the hybrid hasn't tested any other charge. The valence-band top is the perfect cell's highest level, moved by r²SCAN's step from its k-point to the true top, and the gap of 2.4 eV is HSE06's by our DFT code.", "As the Fermi level rises through the gap, the defect's charge goes from +1 to 0. (+1/0) is shallow: no deeper state of its electron was found, and a hydrogen-like model with a calculated band mass of 0.18 free-electron masses binds it by roughly 0.029 eV. No negative state was found to be stable in the gap (though the crossing (+1/−1) lies only 0.02 eV inside the conduction band).", "Counting from the valence-band top, the study from r²SCAN's energies, in the same gap, has (+1/−1) at 2.24 eV.", "At a charge of +1, it has 1 Zn at 2.10 Å and 2 Cd at 2.41 to 2.46 Å, where S had 2 Zn at 2.37 Å and 2 Cd at 2.54 Å (of which 1 Zn is now 3.73 Å away), and lies 0.7 Å off the site."], "on_the_method": {"known_error": "Twenty donors' levels were 0.13 eV from measured ones on average, but the eight deeper than 0.1 eV were 0.3 off and the worst 1.2."}}, "run_times": {"this_property": ["Our DFT code, r²SCAN single point (6 atoms, 64 k-points): 4 s on 4 vCPUs (Intel Xeon 6975P-C).", "Our DFT code, HSE06 single point (6 atoms, 72 k-points): 13 s on 16 vCPUs (AMD EPYC).", "Our DFT code, r²SCAN single point with band energies (6 atoms, 135 k-points, bands at 4 k-points): 7 s on 4 vCPUs (Intel Xeon 6975P-C).", "Our DFT code, r²SCAN DFPT Γ-point phonons, permittivity and Born charges with their ground state (6 atoms, 120 k-points, 540-point k-mesh for the density and further k-points of its own for the field's response): 2.2 min on 4 vCPUs (Intel Xeon 6975P-C).", "pydefect, finite-size charge corrections, 19 runs: 1 to 4 s each on 4 vCPUs (AMD EPYC), summing to 42 s.", "Its runs, timed or not, include those on the perfect crystal, and the semilocal search for the defect's structures."]}}